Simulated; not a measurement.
{"formula": "BaFeRuO6", "space_group": "P312", "property": "magnetic ground state among collinear orders", "method": {"name": "r²SCAN+U (U = 2.5 eV on Fe)", "program": "dft", "known_error": "On oxides and halides with a U in our tests, it told rightly whether a magnet has a net moment or is an antiferromagnet in 158 of 184, missed measured ordered moments by 0.3 μB on average, and gave an order to 10 of 11 that really have none. Its competing phases and elements may have used one too. Put on one zero, their energies agreed within 0.13 meV per atom in nine of ten, but about one magnetic run in fifty ended in another state."}, "notes": ["The moments are spins alone, and a site's is that within a sphere whose radius is about 0.4 of its atom's shortest bond. That holds only a third to three quarters of a 4d or 5d ion's spin."], "caution": "Some of these results are doubtful; see the notes after them.", "structure": {"cell": {"a": 5.241, "c": 5.524}, "sites": [["Ba", "1a", 0, 0, 0], ["Fe", "1d", "1/3", "2/3", 0.5], ["Ru", "1f", "2/3", "1/3", 0.5], ["O", "6l", 0.4208, 0.0145, 0.7011]], "relaxed_in": "r²SCAN+U (U = 2.5 eV on Fe)", "starting_structure": "a calculated one from the Alexandria database"}, "values": {"magnetic_order": "antiferromagnetic", "kind_of_order_is_decided_in_this_method": false, "net_moment_μB_per_formula_unit": 0.0, "site_moments_μB": {"Fe": [3.87, -3.87], "Ru": [0.47, -0.47], "O": [0.06, -0.06]}, "list_of_orders": [{"order": "the ground state's order (spins opposed in all of the Fe–Ru pairs at 3.02 Å and all of the Fe–Fe pairs at 5.57 Å)", "energy_meV_per_magnetic_atom": -32}, {"order": "Fe opposed to Ru (spins opposed in all of the Fe–Ru pairs at 3.02 Å and none of the Fe–Fe pairs at 5.57 Å)", "energy_meV_per_magnetic_atom": -29}, {"order": "spins opposed in 2/3 of the Fe–Ru pairs at 3.02 Å and all of the Fe–Fe pairs at 5.57 Å", "energy_meV_per_magnetic_atom": -24}, {"order": "parallel spins (0.6 μB on Ru)", "energy_meV_per_magnetic_atom": 0}]}, "ground_state": {"method": "r²SCAN+U", "program": "dft", "energy_above_hull_meV_per_atom": 96}, "notes_on_the_results": {"notes": ["By their coarse meshes of k-points, the list's energies can be several meV off.", "Another structure of this formula, one from Alexandria in space group P312 too, with much the same sites but 3% smaller in volume, lies 23 meV per atom below the crystal.", "The magnetic order is undecided, since the lowest states are too close to rank with confidence. One of them has a net moment of 3.9 μB per formula unit, and the values are for another. Spins are opposed in all of the Fe–Ru pairs at 3.03 Å.", "This is the lowest state found from nine collinear starts. The list's distances and energies, per Fe or Ru atom, are from rougher runs with fewer k-points, on the structure relaxed from parallel spins. With the two compared states relaxed and with the full k-points, this state lies 35 meV per Fe or Ru atom below parallel spins. The list leaves out further states, from −23 up.", "The Ru ions lie on a symmetry axis and, by a rough count from the net moment, may have their d level partly filled, and no run started from a Jahn–Teller distortion that alternates from ion to ion. So r²SCAN+U could have missed a gap that needs such a distortion, or an order of the orbitals or charges.", "The electrons with a U may settle in several states, and this is the lowest that a search found in this cell.", "The crystal comes out as a metal with its U, which suits insulators: a U favours moments, and an order of charges or orbitals that would open a gap can be missed.", "The ground state leaves out spin–orbit coupling, which is strong on Ru, and can change or remove the moments, and with them the order and any gap."]}}